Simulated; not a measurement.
{"formula": "Ti4Co8Ga3Ge", "space_group": "R-3m", "property": "Bader charges", "method": {"name": "r²SCAN, with Bader's analysis of the density", "program": "our DFT code", "known_error": "In our tests on over 100 crystals, our DFT code's and VASP's mean charges of an element differed by 0.01 e in the median, and by about 0.3 e at most, in perchlorates, where our DFT code's match a calculation with all the electrons."}, "notes": ["Sites are numbered by element in the order of the structure's list, and are given only where an element's atoms differ by 0.05 e or more.", "A Bader charge is not an oxidation state: in a salt it's usually smaller, and in an alloy it also counts how the atoms share the space.", "Our own script averages the atoms' charges, and gives any maximum of the density on a bond between two like atoms of a non-metal or metalloid to those atoms.", "Electrons between the atoms, as in an electride, count as an atom's unless the density has a maximum there.", "The remaining notes are on the crystal's structure and ground state.", "r²SCAN puts the magnetic metals Cr, Fe and Co too low in energy beside many of their compounds, so one that has been made can seem unstable, most of all where that element is among its competing phases.", "r²SCAN can give a metal moments that are too large, or that the real one lacks, and can choose the wrong order."], "caution": "The crystal's structure or ground state is in some doubt; see the notes after the results.", "structure": {"cell": {"a": 4.109, "c": 40.256}, "sites": [["Ti", "6c", 0, 0, 0.1245], ["Ti", "6c", 0, 0, 0.3749], ["Co", "6c", 0, 0, 0.0625], ["Co", "6c", 0, 0, 0.1871], ["Co", "6c", 0, 0, 0.3126], ["Co", "6c", 0, 0, 0.438], ["Ga", "3a", 0, 0, 0], ["Ga", "6c", 0, 0, 0.2501], ["Ge", "3b", 0, 0, 0.5]], "relaxed_in": "r²SCAN", "starting_structure": "a guess, made by putting other elements into another crystal's structure, and relaxing or resizing it with learned potentials"}, "values": {"mean_charges_e": {"Ti": 1.36, "Co": -0.61, "Ga": -0.06, "Ge": -0.39}, "charges_of_unlike_sites_e": {"Co1": -0.66, "Co2": -0.52, "Co3": -0.67, "Co4": -0.61}, "mean_basin_volumes_Å3": {"Ti": 9.2, "Co": 13.2, "Ga": 13.0, "Ge": 14.7}}, "ground_state": {"method": "r²SCAN", "program": "our DFT code", "energy_above_hull_meV_per_atom": 10, "magnetic_order": "antiferromagnetic", "kind_of_order_is_decided_in_this_method": false}, "notes_on_the_results": {"notes": ["The remaining notes are on the crystal's structure and ground state.", "The magnetic order is undecided, since the lowest states are too close to rank with confidence.", "In its magnetic order, a distortion strains the crystal by up to 1.2% and shifts atoms by up to 0.02 Å, which is averaged out in the structure that is given."]}, "run_times": {"this_property": ["Our DFT code, r²SCAN single point with Bader charges (64 atoms, 256 k-points, spin-polarised): 30 min on 32 vCPUs (AMD EPYC)."]}}